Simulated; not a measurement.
{"formula": "Sr2AcAlO5", "space_group": "I4/mcm", "property": "spin–orbit splittings at the band edges", "method": {"name": "r²SCAN with spin–orbit coupling", "program": "dft", "known_error": "In our tests on 11 semiconductors with no atom heavier than tellurium, r²SCAN's split-off energies were typically 5% under the measured ones (in Carrier and Wei, arXiv:cond-mat/0403409), while its gaps are usually too narrow, and its spin splittings have had only one test against measurement (Sakano et al., arXiv:1205.3005)."}, "notes": ["The bands, and so the gap, were made self-consistent with spin–orbit coupling, with no atom moved.", "The crystal has an inversion, which with time reversal keeps every level twofold, so no band's spins are split.", "Coordinates of k are in the reciprocal axes of the conventional cell.", "The remaining notes are on the crystal's structure and ground state.", "The gap in r²SCAN is typically 20 to 30% too narrow, by our tests."], "caution": "Some of these results are doubtful; see the notes after them.", "structure": {"cell": {"a": 6.804, "c": 11.208}, "sites": [["Sr", "8h", 0.1733, 0.6733, 0], ["Al", "4b", 0, 0.5, 0.25], ["Ac", "4a", 0, 0, 0.25], ["O", "4c", 0, 0, 0], ["O", "16l", 0.1442, 0.6442, 0.3454]], "relaxed_in": "r²SCAN", "starting_structure": "a calculated one from the Alexandria database"}, "values": {"r²SCAN_gap_without_the_coupling_eV": 4.78, "r²SCAN_gap_with_the_coupling_eV": 4.8, "valence_top_at": "zone-boundary point k = (0.5, 0.5, 0)", "conduction_bottom_at": "zone-boundary point k = (0.5, 0.5, 0)", "valence_spin_splitting_meV": 0, "valence_spin_splitting_coefficient_α_eV_Å": 0, "conduction_spin_splitting_meV": 0, "conduction_spin_splitting_coefficient_α_eV_Å": 0}, "ground_state": {"method": "r²SCAN", "program": "dft", "energy_above_hull_meV_per_atom": 6, "magnetic_order": "none"}, "notes_on_the_results": {"notes": ["Without the coupling, the valence edge at the zone-boundary point k = (0.5, 0.5, 0) has three levels within 239 meV. With it, the second pair of levels there lies 128 meV lower than the first, and the third 222 meV lower. The closest fit to one threefold level has a split-off energy of under 1 meV. That doesn't count as a value, since the fit misses one of the levels by 8.3 meV.", "Without the coupling, the conduction edge isn't a threefold level that lies clear of the other bands, so it gets no split-off energy."]}, "run_times": {"this_property": ["r²SCAN+SOC single point with band energies (18 atoms, 32 k-points, with a search for the band edges over many further k-points): 3.0 min on 16 vCPUs (Intel Xeon)."]}}